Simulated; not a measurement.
{"material": "amorphous Al₃₉Si₃₅K₂₆ oxide", "family": "silicate glasses and oxynitrides", "design": {"base": "Al", "second": "Si", "second_percent": 35, "third": "K", "third_percent": 26, "fourth": null, "fourth_percent": 0, "nitrogen": 0}, "nominal_atomic_percent": {"Al": 16.15, "K": 10.77, "O": 58.59, "Si": 14.49}, "method": "One cell of this glass, which learned potentials quenched from the melt and DFT then relaxed. One cell's values scatter about the glass's. Springs kept the hot anions from pairing. So fast a quench leaves more disorder than a real glass has, and the composition may really crystallise or unmix. VASP then calculated the cells in r²SCAN+rVV10 at one k-point, without spin. A cell counts as relaxed if no force is over 0.15 eV/Å. A learned potential proposes how the ions follow a strain or a field, and directions in which it slides are pinned. That can leave one cell's modulus a fifth too high. The moduli are Voigt's averages, an upper bound. Neighbours are counted within 1.32 times the cation's usual distance to its three nearest anions, and their means are over the cations. The mean bond length averages each kind of bond's median. The formation energy is from the elements' crystals and molecules, whose runs had their own cutoff and k-meshes, with no correction. The electrons' responses are plain r²SCAN's. The spectrum is of independent electrons on a finer mesh, with the empty bands raised by HSE06's shift. Tauc's line is fitted where α is 30,000 to 200,000 per cm, and no gap is given where it ends well below the cells' lowest transitions. The index is at 633 nm, from ε∞ in a finite field, with that spectrum's dispersion.", "check_against_measurements": {"summary": "Against measurements on dense films and bulk glasses of oxides and oxynitrides, this method's mean error, and its root-mean-square error in a change, were: density 1% low and 5% (45 cases); Young's modulus 18% low and 21% (29 cases); index 1% high and 3% (34 cases); dielectric constant κ 3% low and 37% (76 cases); Tauc gap 13% low and 23% (31 cases, and 1 with no value). Over amorphous materials of all sorts, they were 1% high and 2% for 50 bond lengths, and 1% high and 13% for 53 coordination numbers. No formation energy or thermal conductivity was compared.", "properties": {"density": {"bar": "met", "least_change_taken_as_resolved": "12%"}, "Young's modulus": {"bar": "missed, with an error in a change of 21% (23% among films), against a bar of 11% and 64% for predicting no change", "least_change_taken_as_resolved": "26%"}, "refractive index": {"bar": "missed, with an error in a change of 4.1% among films, against a bar of 3.5% and 19% for predicting no change", "least_change_taken_as_resolved": "7%"}, "dielectric constant κ": {"bar": "missed, with an error in a change of 37% (45% among films), against a bar of 15% and 90% for predicting no change", "least_change_taken_as_resolved": "45%"}, "Tauc gap": {"bar": "missed, with an error in a change of 23%, against a bar of 9% and 39% for predicting no change", "least_change_taken_as_resolved": "26%"}, "mean bond length": {"bar": "missed, with an error in a change of 2.7% among films, against a bar of 2% and 22% for predicting no change", "least_change_taken_as_resolved": "4%"}, "mean coordination number": {"bar": "missed, with an error in a change of 13% (15% among films), against a bar of 10% and 69% for predicting no change", "least_change_taken_as_resolved": "17%"}}}, "atoms_in_the_cell": {"Al": 17, "K": 11, "O": 61, "Si": 15}, "density_g_per_cm3": 2.404, "youngs_modulus_gpa": 55.605, "mean_coordination": 4.814, "mean_bond_length_angstrom": 2.161, "formation_energy_ev_per_atom": -2.981, "static_dielectric_constant": 6.863, "refractive_index": 1.509, "tauc_gap_ev": 5.842, "bulk_modulus_gpa": 27.73, "shear_modulus_gpa": 23.849, "electronic_dielectric_constant": 2.247, "hse06_gap_between_levels_at_gamma_ev": 5.362, "failures": [], "structure_from_the_learned_potential": {"cubic_cell_side_angstrom": 11.699, "positions_angstrom": {"Al": [[9.879, 9.243, 3.532], [6.832, 8.813, 2.358], [11.177, 2.339, 1.767], [10.576, 3.889, 5.325], [11.278, 7.168, 0.279], [9.416, 5.765, 7.884], [0.573, 5.228, 9.662], [3.059, 7.176, 9.98], [10.461, 6.734, 5.607], [8.46, 1.184, 7.894], [10.982, 11.586, 3.853], [0.426, 7.233, 8.023], [0.897, 4.238, 0.73], [3.968, 7.127, 6.368], [5.903, 9.258, 6.281], [8.626, 10.947, 5.772], [8.947, 8.989, 7.298]], "K": [[1.798, 10.434, 1.601], [2.233, 5.142, 4.324], [6.35, 7.737, 9.354], [0.933, 9.631, 5.899], [2.294, 1.656, 4.353], [6.065, 1.77, 4.445], [5.2, 0.824, 7.602], [7.373, 0.723, 1.212], [10.904, 1.555, 10.084], [7.339, 5.315, 0.758], [7.14, 5.899, 5.06]], "O": [[11.572, 0.405, 5.419], [0.829, 0.817, 7.794], [9.732, 5.044, 6.321], [9.75, 7.788, 4.428], [8.363, 10.067, 11.417], [2.778, 6.907, 11.674], [9.24, 5.031, 2.552], [9.367, 7.328, 7.089], [7.962, 5.219, 8.616], [4.799, 5.204, 0.317], [2.57, 1.356, 9.596], [5.794, 4.187, 7.366], [0.199, 8.835, 8.631], [3.547, 5.485, 6.722], [9.54, 3.038, 4.224], [10.1, 1.63, 7.499], [0.43, 2.619, 0.329], [0.126, 2.898, 6.037], [7.629, 9.48, 6.153], [9.571, 7.58, 0.001], [11.455, 9.967, 3.318], [9.921, 10.315, 6.785], [10.493, 10.491, 10.14], [3.917, 9.22, 2.873], [1.15, 3.634, 9.338], [6.118, 4.101, 10.026], [8.451, 9.174, 8.97], [6.992, 8.08, 0.721], [3.428, 3.102, 7.898], [5.133, 10.217, 5.033], [7.718, 0.572, 6.44], [9.441, 2.505, 1.629], [4.032, 0.188, 3.218], [5.643, 7.547, 6.505], [4.366, 6.048, 9.58], [5.221, 9.867, 7.826], [4.191, 3.24, 5.413], [0.312, 7.076, 6.333], [1.656, 6.518, 9.113], [3.906, 6.573, 2.336], [11.644, 1.025, 2.733], [1.216, 10.879, 10.019], [8.418, 0.163, 9.372], [6.225, 10.417, 2.613], [3.567, 7.335, 4.69], [7.202, 3.318, 2.777], [3.033, 8.375, 7.2], [11.164, 5.393, 4.376], [3.567, 8.817, 9.676], [11.647, 4.099, 2.271], [5.996, 7.701, 3.399], [2.887, 10.899, 8.021], [8.69, 9.035, 2.163], [7.554, 2.564, 8.455], [10.95, 5.915, 8.742], [0.365, 8.603, 11.289], [11.33, 6.72, 1.986], [2.425, 4.686, 1.372], [9.269, 10.939, 4.116], [3.514, 3.637, 10.446], [0.176, 5.517, 11.362]], "Si": [[8.507, 8.646, 0.529], [8.765, 3.408, 2.835], [6.888, 4.003, 8.564], [3.444, 5.866, 0.988], [8.892, 10.416, 9.883], [1.843, 0.115, 8.844], [0.15, 9.609, 10.03], [10.804, 5.436, 2.78], [4.355, 7.725, 3.37], [3.697, 9.461, 8.199], [2.616, 2.959, 9.282], [4.233, 4.034, 6.775], [4.798, 10.538, 3.467], [4.696, 4.746, 10.455], [11.459, 1.418, 6.666]]}}, "structure_relaxed_by_dft": {"cubic_cell_side_angstrom": 11.645, "positions_angstrom": {"Al": [[9.856, 9.178, 3.499], [6.804, 8.748, 2.361], [11.093, 2.322, 1.733], [10.508, 3.852, 5.31], [11.224, 7.134, 0.272], [9.37, 5.76, 7.863], [0.575, 5.206, 9.616], [3.048, 7.167, 9.979], [10.43, 6.693, 5.582], [8.418, 1.186, 7.816], [10.962, 11.507, 3.819], [0.447, 7.211, 7.982], [0.894, 4.207, 0.734], [3.951, 7.075, 6.395], [5.886, 9.198, 6.268], [8.581, 10.905, 5.713], [8.928, 8.963, 7.248]], "K": [[1.812, 10.361, 1.515], [2.174, 5.15, 4.359], [6.341, 7.712, 9.362], [1.059, 9.555, 5.801], [2.275, 1.763, 4.147], [6.037, 1.757, 4.388], [5.132, 0.808, 7.427], [7.262, 0.732, 1.187], [10.814, 1.583, 9.999], [7.36, 5.286, 0.672], [7.096, 5.803, 5.027]], "O": [[11.592, 0.38, 5.368], [0.835, 0.828, 7.772], [9.687, 5.007, 6.319], [9.706, 7.731, 4.399], [8.289, 10.026, 11.357], [2.777, 6.87, 0.023], [9.166, 5.025, 2.543], [9.36, 7.309, 7.048], [7.91, 5.238, 8.606], [4.798, 5.172, 0.352], [2.568, 1.349, 9.592], [5.776, 4.188, 7.316], [0.192, 8.812, 8.578], [3.504, 5.438, 6.714], [9.442, 3.026, 4.215], [10.057, 1.622, 7.403], [0.411, 2.604, 0.305], [0.158, 2.884, 5.975], [7.605, 9.429, 6.103], [9.516, 7.535, 11.608], [11.439, 9.888, 3.291], [9.875, 10.311, 6.749], [10.436, 10.457, 10.115], [3.89, 9.169, 2.865], [1.136, 3.618, 9.249], [6.071, 4.061, 9.98], [8.422, 9.129, 8.915], [6.941, 8.026, 0.718], [3.453, 3.057, 7.885], [5.082, 10.16, 5.042], [7.66, 0.579, 6.369], [9.358, 2.503, 1.606], [4.011, 0.19, 3.208], [5.629, 7.489, 6.516], [4.355, 6.046, 9.558], [5.225, 9.814, 7.821], [4.175, 3.205, 5.381], [0.346, 7.028, 6.293], [1.657, 6.507, 9.099], [3.869, 6.504, 2.401], [11.57, 1.0, 2.68], [1.216, 10.832, 9.993], [8.37, 0.173, 9.297], [6.203, 10.352, 2.631], [3.535, 7.34, 4.731], [7.116, 3.343, 2.74], [3.027, 8.314, 7.246], [11.092, 5.354, 4.364], [3.567, 8.812, 9.707], [11.563, 4.076, 2.253], [5.968, 7.653, 3.422], [2.891, 10.855, 7.996], [8.658, 8.972, 2.144], [7.56, 2.585, 8.394], [10.904, 5.909, 8.711], [0.369, 8.566, 11.242], [11.265, 6.704, 1.978], [2.417, 4.627, 1.397], [9.248, 10.876, 4.073], [3.462, 3.653, 10.427], [0.177, 5.485, 11.317]], "Si": [[8.455, 8.599, 0.514], [8.682, 3.403, 2.815], [6.857, 4.003, 8.524], [3.436, 5.815, 1.034], [8.839, 10.378, 9.831], [1.843, 0.12, 8.821], [0.144, 9.573, 9.985], [10.733, 5.42, 2.771], [4.326, 7.683, 3.398], [3.702, 9.425, 8.215], [2.604, 2.943, 9.249], [4.213, 3.997, 6.746], [4.769, 10.482, 3.468], [4.669, 4.736, 10.43], [11.442, 1.402, 6.608]]}}, "run_times": ["melt and quench on the learned potential PET-MAD-S 1.6 (with VASP's single points, to correct its pressure), 6 runs (96 to 104 atoms): 4,627 to 6,455 s each on 4 vCPUs (AMD EPYC, Intel Xeon).", "r²SCAN+rVV10 relaxation in VASP, 6 runs (96 to 104 atoms): 441 to 1,113 s each on 16 vCPUs (AMD EPYC, Intel Xeon).", "r²SCAN response to a field in VASP, 4 runs (96 to 104 atoms): 1,711 to 2,375 s each on 16 vCPUs (AMD EPYC).", "r²SCAN+rVV10 force constants in VASP, 4 runs (96 to 104 atoms): 775 to 1,136 s each on 16 vCPUs (AMD EPYC).", "r²SCAN+rVV10 elastic constants in VASP, 6 runs (96 to 104 atoms): 822 to 3,517 s each on 16 vCPUs (AMD EPYC, Intel Xeon).", "HSE06 levels in VASP, 4 runs (96 to 104 atoms): 145 to 254 s each on 16 vCPUs (AMD EPYC, Intel Xeon).", "r²SCAN optical spectrum in VASP, 4 runs (96 to 104 atoms): 697 to 856 s each on 16 vCPUs (AMD EPYC)."]}